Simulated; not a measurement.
{"formula": "BeBrF", "space_group": "P2_1/c", "property": "band gap", "method": {"name": "HSE06, without phonons or spin–orbit coupling, but for the values that name the coupling", "program": "dft"}, "structure": {"cell": {"a": 7.114, "b": 4.713, "c": 6.98, "beta": 103.96}, "sites": [["Be", "4e", 0.1241, 0.1687, 0.2812], ["Br", "4e", 0.3108, 0.2573, 0.0781], ["F", "4e", 0.0568, 0.6421, 0.7604]], "relaxed_in": "r²SCAN+rVV10", "starting_structure": "a calculated one from the Alexandria database"}, "values": {"band_gap_eV": 6.86, "gap_type": "direct", "valence_top_at": "Γ", "conduction_bottom_at": "Γ", "least_direct_gap_eV": 6.86, "band_gap_with_spin_orbit_eV": 6.82}, "ground_state": {"method": "r²SCAN+rVV10", "program": "dft", "energy_above_hull_meV_per_atom": 14, "band_gap_eV": 6.13, "magnetic_order": "none"}, "notes_on_the_results": {"notes": ["The gap with spin–orbit coupling is HSE06's, less the 0.04 eV that the coupling takes from the gap in r²SCAN on this structure."], "on_the_method": {"known_error": "In our tests on 19 halides to which it gave over 6 eV, HSE06 was 2 eV narrower than the measured gap on average."}}, "run_times": {"this_property": ["HSE06 single point with band energies (12 atoms, 24 k-points, bands at 5 k-points): 8 s on 16 vCPUs (AMD EPYC).", "r²SCAN single point, 2 runs (12 atoms): 6 s (50 k-points) and 12 s (168 k-points) on 4 vCPUs (Intel Xeon).", "r²SCAN single point with band energies (12 atoms, 50 k-points, bands at 99 k-points): 9 s on 16 vCPUs (Intel Xeon).", "r²SCAN single point with band energies (12 atoms, 50 k-points, bands at 21 k-points): 8 s on 4 vCPUs (AMD EPYC).", "r²SCAN+SOC single point with band energies (12 atoms, 50 k-points, with a search for the band edges over many further k-points): 7 s on 16 vCPUs (AMD EPYC).", "Together these used 8.1 vCPU-minutes.", "Of these, the runs added for a study of the band edges with spin–orbit coupling (methods run: r²SCAN, r²SCAN+SOC) used 6.0 vCPU-minutes.", "A calculation may also rest on runs that weren't added for it."]}}